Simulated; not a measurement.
{"formula": "CuFe2S3", "space_group": "Pnma", "property": "orbital make-up of the electronic states", "method": {"name": "r²SCAN, with Löwdin's projections of the states", "program": "our DFT code", "known_error": "In our tests on 61 crystals, our DFT code and VASP agreed within 0.05 eV on a centre and 1 point on a share nine times in ten, but another choice of orbitals often changes a share by 10 to 60% of itself, and typically moves a centre by 0.1 eV, or by 0.3 for an early metal's d and 0.7 for a metal's p."}, "notes": ["Our DFT code projects the states on free atoms' orbitals, made orthogonal by Löwdin's method, and our own script averages over energy, so counts and shares are approximate.", "A shell's centre is the mean energy of the middle 80% of its filled states, over all its element's atoms, and its marks are the means around their 10% and 90% points. Its count includes its share of the bonds, so a formally empty shell has one too.", "Energies are from the valence-band top, and states are counted down to −12 eV, or −17 for S 3p. A shell may have gaps between its marks, so its centre is a mean and needn't be a level. Weight in a distant band can pull a mark far out, and the centre too.", "The shares of the highest filled and the lowest empty state are means over any states that are degenerate with them. Those within 0.3 eV can differ, since a flatter band nearby can outweigh that state.", "The rest of the states lies in shells that aren't named, such as most elements' outer s, or in no orbital, as between the atoms. Most metals' empty p shells aren't projected on, so their neighbours' counts and shares take in part of that weight.", "The remaining notes are on the crystal's structure and ground state.", "r²SCAN's large moments can open a gap in a chalcogenide or pnictide of Fe, Co or Ni that is really a metal, as FeSe is, though a real gap may also be over twice as wide.", "r²SCAN can choose the wrong magnetic order, or give one to a crystal that really has none."], "structure": {"cell": {"a": 6.224, "b": 11.027, "c": 6.426}, "sites": [["Cu", "4c", 0.1194, 0.25, 0.0812], ["Fe", "8d", 0.1326, 0.0858, 0.5829], ["S", "4c", 0.2548, 0.25, 0.4103], ["S", "8d", 0.2357, 0.5857, 0.4104]], "relaxed_in": "r²SCAN", "starting_structure": "a measured one from the Crystallography Open Database"}, "values": {"filled_shells": {"Cu 3d": {"electrons_per_atom": 9.7, "centre_eV": -1.92, "lower_mark_eV": -3.9, "upper_mark_eV": -0.7}, "Fe 3d": {"electrons_per_atom": 6.3, "centre_eV": -3.41, "lower_mark_eV": -5.3, "upper_mark_eV": -0.8}, "S 3p": {"electrons_per_atom": 4.9, "centre_eV": -3.81, "lower_mark_eV": -5.7, "upper_mark_eV": -1.0}}, "shares_within_0.3_eV_of_the_valence_band_top_percent": {"Fe 3d": 52, "S 3p": 24, "Cu 3d": 18, "the rest": 5}, "shares_within_0.3_eV_of_the_conduction_band_bottom_percent": {"Fe 3d": 80, "S 3p": 10, "Cu 3d": 2, "the rest": 8}, "shares_of_the_highest_filled_state_percent": {"S 3p": 45, "Fe 3d": 27, "Cu 3d": 26, "the rest": 3}, "shares_of_the_lowest_empty_state_percent": {"Fe 3d": 73, "S 3p": 13, "Cu 3d": 2, "the rest": 12}}, "ground_state": {"method": "r²SCAN", "program": "our DFT code", "energy_above_hull_meV_per_atom": 0, "magnetic_order": "antiferromagnetic"}, "run_times": {"this_property": ["Our DFT code, r²SCAN single point with density of states (24 atoms, 75 k-points, 405-point k-mesh for the density of states, spin-polarised): 1.9 min on 16 vCPUs (AMD EPYC)."]}}